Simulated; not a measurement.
{"formula": "C16H32N6NiO14", "space_group": "P-1", "property": "relaxed structure and formation energy", "method": {"name": "r²SCAN+rVV10", "program": "dft", "known_error": "On molecular and organic crystals with hydrogen in our tests, none with a Hubbard U, it put 14 formation energies 0.1 eV per atom below their measured enthalpies, and made volumes 5% too small, on average. Its competing phases and elements may have used any of our builds. Put on one zero, their energies agreed within 0.13 meV per atom in nine of ten, but about one magnetic run in fifty ended in another state."}, "notes": ["The hull is built from a list of measured and predicted phases of these elements, in the same method. Most of those were relaxed by a learned potential and then loosely by DFT, which in a few left the potential's cell as it was.", "In our tests the cohesive energies of 22 transition metals missed by 0.4 eV per atom on average, and a compound carries its elements' errors in proportion.", "The formation energy leaves out zero-point energy, which matters with so much hydrogen.", "The cohesive energy is relative to free atoms, and not to free molecules.", "An organic compound can lie far above the hull and still keep, since its bonds change only over high barriers.", "The groups are judged by their atoms' distances, and leave out bonds to metals.", "A label such as N1 counts that element's sites, in the structure's order.", "The formation energy is relative to N₂ molecules, H₂ molecules, ferromagnetic fcc Ni, graphite and O₂ molecules.", "Our list of phases has no other structure of this formula, so none was compared.", "Without a U, the gap in r²SCAN+rVV10 of a compound with moments on an open d shell can be several times too narrow.", "r²SCAN+rVV10 can choose the wrong magnetic order, or give one to a crystal that really has none."], "caution": "Some of these results are doubtful; see the notes after them.", "structure": {"cell": {"a": 7.442, "b": 8.696, "c": 9.721, "alpha": 108.58, "beta": 96.26, "gamma": 96.19}, "sites": [["N", "2i", 0.0184, 0.1295, 0.3197], ["N", "2i", 0.0626, 0.1686, 0.2074], ["N", "2i", 0.0848, 0.2559, 0.4419], ["H", "2i", 0.0363, 0.3688, 0.6539], ["H", "2i", 0.0563, 0.8421, 0.4267], ["H", "2i", 0.1422, 0.7344, 0.0121], ["H", "2i", 0.2032, 0.8793, 0.1629], ["H", "2i", 0.2189, 0.3805, 0.062], ["H", "2i", 0.2573, 0.1366, 0.8892], ["H", "2i", 0.242, 0.4762, 0.8629], ["H", "2i", 0.2816, 0.5799, 0.6144], ["H", "2i", 0.3137, 0.9693, 0.8996], ["H", "2i", 0.3198, 0.6477, 0.8515], ["H", "2i", 0.3355, 0.0313, 0.402], ["H", "2i", 0.3894, 0.6545, 0.2121], ["H", "2i", 0.4187, 0.7519, 0.4815], ["H", "2i", 0.4955, 0.9468, 0.3373], ["H", "2i", 0.445, 0.149, 0.0908], ["H", "2i", 0.5043, 0.8702, 0.7597], ["Ni", "1a", 0, 0, 0], ["C", "2i", 0.0625, 0.2496, 0.5858], ["C", "2i", 0.1602, 0.3237, 0.2558], ["C", "2i", 0.1766, 0.3812, 0.4094], ["C", "2i", 0.2269, 0.1996, 0.661], ["C", "2i", 0.2351, 0.4219, 0.1806], ["C", "2i", 0.2692, 0.536, 0.4958], ["C", "2i", 0.3281, 0.5747, 0.2655], ["C", "2i", 0.3451, 0.6305, 0.4204], ["O", "2i", 0.1019, 0.83, 0.0815], ["O", "2i", 0.2585, 0.0663, 0.9523], ["O", "2i", 0.2649, 0.2655, 0.7978], ["O", "2i", 0.2209, 0.5898, 0.8819], ["O", "2i", 0.3086, 0.0935, 0.5827], ["O", "2i", 0.385, 0.9907, 0.3093], ["O", "2i", 0.4501, 0.8266, 0.8304]], "relaxed_in": "r²SCAN+rVV10", "before_relaxation": {"source": "a measured one from the Crystallography Open Database", "space_group": "P-1", "cell": {"a": 7.613, "b": 9.045, "c": 9.88, "alpha": 109.08, "beta": 97.01, "gamma": 96.39}, "sites": [["N", "2i", 0.0214, 0.1279, 0.3208], ["N", "2i", 0.0636, 0.1674, 0.2103], ["N", "2i", 0.0853, 0.2514, 0.4426], ["H", "2i", 0.0387, 0.3449, 0.6452], ["H", "2i", 0.039, 0.836, 0.4269], ["H", "2i", 0.1656, 0.7829, 0.0157], ["H", "2i", 0.1824, 0.8863, 0.1537], ["H", "2i", 0.2176, 0.3829, 0.0891], ["H", "2i", 0.2369, 0.1307, 0.905], ["H", "2i", 0.2708, 0.4973, 0.8653], ["H", "2i", 0.2709, 0.5617, 0.6011], ["H", "2i", 0.29, 0.9897, 0.9058], ["H", "2i", 0.3239, 0.6515, 0.8748], ["H", "2i", 0.3415, 0.0213, 0.3877], ["H", "2i", 0.3701, 0.6319, 0.2329], ["H", "2i", 0.3971, 0.718, 0.483], ["H", "2i", 0.4755, 0.9459, 0.3294], ["H", "2i", 0.4758, 0.1608, 0.1017], ["H", "2i", 0.4995, 0.8704, 0.7731], ["Ni", "1a", 0, 0, 0], ["C", "2i", 0.0637, 0.2436, 0.5848], ["C", "2i", 0.1568, 0.3196, 0.2614], ["C", "2i", 0.1725, 0.3743, 0.4125], ["C", "2i", 0.2282, 0.2036, 0.6626], ["C", "2i", 0.2294, 0.4168, 0.1898], ["C", "2i", 0.2618, 0.5258, 0.5006], ["C", "2i", 0.3187, 0.5647, 0.2762], ["C", "2i", 0.3346, 0.6173, 0.429], ["O", "2i", 0.1097, 0.8371, 0.0771], ["O", "2i", 0.249, 0.0701, 0.9532], ["O", "2i", 0.2574, 0.2648, 0.798], ["O", "2i", 0.2577, 0.5923, 0.9056], ["O", "2i", 0.3171, 0.1129, 0.5876], ["O", "2i", 0.3832, 0.9851, 0.3113], ["O", "2i", 0.4478, 0.8304, 0.8265]]}}, "values": {"formation_energy_eV_per_atom": -0.564, "energy_above_hull_meV_per_atom": 151, "cohesive_energy_eV_per_atom": 4.5, "band_gap_eV": 3.01, "gap_is_direct": false, "least_direct_gap_eV": 3.02, "density_g_per_cm3": 1.68, "volume_Å3_per_atom": 8.49, "magnetic_order": "ferromagnetic", "kind_of_order_is_decided_in_this_method": false, "net_moment_μB_per_formula_unit": 2.0, "covalent_groups_of_non_metals_per_formula_unit": {"C8H6N3O2": 2, "H2O": 10}, "dimensions_of_bonding": 0, "is_polar": false, "nearest_neighbours_Å": {"H–O": 0.97, "H–C": 1.08, "C–O": 1.25, "N–N": 1.31, "N–C": 1.36, "N–Ni": 2.05}, "neighbours": {"N1": "2 N at 1.31 and 1.34 Å (108° apart)", "N2": "1 N at 1.31 Å, 1 C at 1.37 Å (N–N–C 110°) and 1 Ni at 2.05 Å", "N3": "1 N at 1.34 Å and 2 C at 1.36 and 1.44 Å", "H1, H2, H5, H8, H12 and H13": "1 C at 1.08 to 1.09 Å", "H3, H6, H9, H11, H14, H15 and H16": "1 O at 0.98 to 0.99 Å, facing 1 O at 1.64 to 1.74 Å (O–H···O 159 to 175°)", "H4, H7 and H10": "1 O at 0.97 to 0.98 Å, facing 1 O at 1.77 to 1.82 Å (O–H···O 155 to 174°)", "Ni": "2 N at 2.05 Å and 4 O (2 at 2.06 and 2 at 2.09 Å) [NiN₂O₄ octahedron]", "C1": "2 H at 1.09 Å (109° apart), 1 N at 1.44 Å and 1 C at 1.53 Å (N–C–C 113°)", "C2 and C3": "1 N at 1.36 to 1.37 Å and 2 C at 1.40 Å", "C4": "2 O at 1.25 and 1.26 Å (125° apart) and 1 C at 1.53 Å", "C5, C6, C7 and C8": "1 H at 1.08 Å and 2 C at 1.38 to 1.41 Å (C–C–C 116 to 122°)", "O1 and O2": "2 H at 0.98 to 0.99 Å (106 to 107° apart) and 1 Ni at 2.06 to 2.09 Å", "O3 and O5": "1 C at 1.25 to 1.26 Å", "O4, O6 and O7": "2 H at 0.97 to 0.99 Å (102 to 108° apart)"}, "lowest_mixture_of_other_formulas": [{"formula": "(NH4)2CO3·H2O", "space_group": "Pnma", "share_of_atoms": 0.739, "formation_energy_eV_per_atom": -0.855, "structure_is_from": "OQMD"}, {"formula": "C", "share_of_atoms": 0.188}, {"formula": "Ni(OH)2", "space_group": "Cm", "share_of_atoms": 0.072, "formation_energy_eV_per_atom": -1.135, "structure_is_from": "OQMD"}], "energy_above_that_mixture_meV_per_atom": 151}, "measured": ["Measured at an unlisted temperature: a = 7.613 Å, b = 9.045 Å, c = 9.880 Å, α = 109.08°, β = 97.01° and γ = 96.39° (Wang et al., CrystEngComm, 2014; COD 7214139). The relaxed volume is 7.0% smaller. In the measured cell, the relaxed fractional coordinates put the farthest atom 0.44 Å from its measured place."], "notes_on_the_results": {"notes": ["DFT reaches this structure both by itself and after a learned potential has taken the relaxation's first steps. No distortion of lower symmetry was looked for, except any that an order of spins or orbitals brings, so the crystal may be unstable against one.", "Its volume ends 7% smaller than in the measured structure from which it began. The calculation leaves out thermal and zero-point expansion.", "The strongest bonds, judged by their lengths, form separate NiC₁₆O₈N₆H₂₀ and H₂O groups, and the shortest contact between those is H–O at 1.64 Å. That joins two of one kind of part, and not parts of different kinds. Between atoms other than H it is O–O at 2.63 Å.", "The magnetic order is undecided, since the lowest states are too close to rank with confidence. The spins lie 7.4 Å or more apart and hardly couple, so they would be paramagnetic at all but the lowest temperatures.", "The band gap is indirect, from the zone-boundary point k = (0, 0, 0.5) to Γ. Both edges of the gap belong to the majority spin. The least direct gap within one spin lies at the zone-boundary point k = (0, 0, 0.5). Here k is in the reciprocal axes of the conventional cell."]}, "run_times": {"relaxation_and_ground_state": ["The learned potential PET-OMat, first guess at the structure, which DFT may not use (69 atoms): 35 s on 4 vCPUs (AMD EPYC).", "r²SCAN+rVV10 single point, 18 runs: from 6 s (69 atoms, 12 k-points, light settings) to 84 s (69 atoms, 96 k-points, spin-polarised) on 16 vCPUs, summing to 5.6 min.", "r²SCAN+rVV10 relaxation, 5 runs (spin-polarised): from 45 s (69 atoms, 18 k-points, 12 steps) to 1.7 min (138 atoms, 48 k-points, 2 steps) on 16 vCPUs, summing to 5.3 min.", "r²SCAN+rVV10 single point with band energies, 2 runs (69 atoms, 96 k-points, spin-polarised): 54 s (bands at 16 k-points) and 95 s (bands at 108 k-points) on 16 vCPUs (AMD EPYC).", "Together these used 3.6 vCPU-hours."]}}